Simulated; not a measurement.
{"formula": "La2RuAgIn", "space_group": "P2_1/m", "property": "relaxed structure and formation energy", "method": {"name": "r²SCAN", "program": "dft", "known_error": "On alloys and other crystals with few anions or none in our tests, it missed measured formation enthalpies by 0.05 eV per atom and volumes by 1.5% on average. Its competing phases and elements may have used any of our builds. Put on one zero, their energies agreed within 0.13 meV per atom in nine of ten, but about one magnetic run in fifty ended in another state."}, "notes": ["A learned potential took the relaxation's first steps, and DFT finished it. No distortion of lower symmetry was looked for, except any that an order of spins or orbitals brings, so the crystal may be unstable against one.", "The hull is built from a list of measured and predicted phases of these elements, in the same method. Most of those were relaxed by a learned potential and then loosely by DFT, which in a few left the potential's cell as it was.", "In our tests the cohesive energies of 22 transition metals missed by 0.4 eV per atom on average, and a compound carries its elements' errors in proportion.", "The states at the Fermi level are averaged over about 0.1 eV.", "A label such as La1 counts that element's sites, in the structure's order.", "The formation energy is relative to double hcp La, hcp Ru, fcc Ag and tetragonal In.", "Our list of phases has no other structure of this formula, so none was compared."], "values": {"formation_energy_eV_per_atom": -0.397, "energy_above_hull_meV_per_atom": 44, "cohesive_energy_eV_per_atom": 4.28, "band_gap_eV": 0.0, "states_at_fermi_level_per_eV_per_atom": 0.59, "unenhanced_sommerfeld_coefficient_mJ_per_K2_per_mol_of_atoms": 1.39, "density_g_per_cm3": 7.63, "volume_Å3_per_atom": 26.2, "magnetic_order": "none", "dimensions_of_bonding": 3, "is_polar": false, "nearest_neighbours_Å": {"Ru–In": 2.72, "La–Ru": 2.8, "Ag–In": 2.9}, "neighbours": {"La1": "3 Ru (2 at 2.80 and 1 at 3.13 Å), 2 Ag at 3.26 Å, 3 In (2 at 3.55 and 1 at 3.92 Å) and 3 La (1 at 3.63 and 2 at 3.92 Å) [1 more Ag at 3.79 Å]", "La2": "3 Ru (2 at 2.83 and 1 at 3.55 Å, the nearest two 95° apart), 3 Ag (2 at 3.27 and 1 at 3.52 Å), 3 In (2 at 3.53 and 1 at 3.60 Å) and 3 La (1 at 3.63 and 2 at 3.92 Å)", "Ru": "1 In at 2.72 Å, 6 La (5 at 2.80 to 3.13 and 1 at 3.55 Å) and 2 Ru at 3.11 Å", "Ag": "3 In (2 at 2.90 and 1 at 3.26 Å, the nearest two 92° apart) and 5 La (2 at 3.26, 2 at 3.27 and 1 at 3.52 Å)", "In": "1 Ru at 2.72 Å, 3 Ag (2 at 2.90 and 1 at 3.26 Å), 2 In at 3.18 Å and 5 La (2 at 3.53, 2 at 3.55 and 1 at 3.60 Å)"}, "lowest_mixture_of_other_formulas": [{"formula": "La5Ru3In2", "space_group": "I2_13", "share_of_atoms": 0.564, "formation_energy_eV_per_atom": -0.464, "structure_is_by_analogy": true}, {"formula": "LaAgIn", "space_group": "Imm2", "share_of_atoms": 0.262, "formation_energy_eV_per_atom": -0.546, "structure_is_from": "Alexandria"}, {"formula": "La14Ag51", "space_group": "P-6", "share_of_atoms": 0.144, "formation_energy_eV_per_atom": -0.253, "structure_is_from": "the Materials Project"}, {"formula": "Ru", "share_of_atoms": 0.031}], "energy_above_that_mixture_meV_per_atom": 44}, "structure": {"cell": {"a": 7.954, "b": 4.176, "c": 8.378, "beta": 109.69}, "sites": [["La", "2e", 0.0345, 0.25, 0.2384], ["La", "2e", 0.6523, 0.25, 0.382], ["Ru", "2e", 0.1127, 0.25, 0.6301], ["Ag", "2e", 0.6702, 0.25, 0.8082], ["In", "2e", 0.3397, 0.25, 0.9555]], "relaxed_in": "r²SCAN", "before_relaxation": {"source": "a calculated one from the Alexandria database", "space_group": "P2_1/m", "cell": {"a": 8.007, "b": 4.206, "c": 8.337, "beta": 109.61}, "sites": [["La", "2e", 0.0343, 0.25, 0.2362], ["La", "2e", 0.6517, 0.25, 0.3829], ["Ru", "2e", 0.1108, 0.25, 0.6263], ["Ag", "2e", 0.6718, 0.25, 0.8058], ["In", "2e", 0.3377, 0.25, 0.9544]]}}, "notes_on_the_results": {"notes": ["No lower state came from starting with parallel or opposed spins."]}, "run_times": {"relaxation_and_ground_state": ["The learned potential PET-MAD, first guess at the structure, which DFT may not use (10 atoms): 13 s on 4 vCPUs (Intel Xeon).", "r²SCAN single point, 4 runs (10 atoms): from 14 s (140 k-points, light settings) to 20 s (36 k-points, spin-polarised) on 4 vCPUs (AMD EPYC), summing to 70 s.", "r²SCAN single point, 9 runs: from 11 s (10 atoms, 140 k-points, spin-polarised, light settings) to 39 s (20 atoms, 72 k-points, spin-polarised, light settings) on 16 vCPUs (AMD EPYC), summing to 3.1 min.", "r²SCAN relaxation (10 atoms, 144 k-points, 8 steps): 22 s on 16 vCPUs (AMD EPYC).", "r²SCAN single point with band energies (10 atoms, 180 k-points, bands at 261 k-points): 19 s on 16 vCPUs (AMD EPYC).", "Together these used 66 vCPU-minutes."]}}